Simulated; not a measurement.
{"formula": "Ca2Ni4RuGe3", "space_group": "P-4m2", "property": "Bader charges", "method": {"name": "r²SCAN, with Bader's analysis of the density", "program": "our DFT code", "known_error": "In our tests on over 100 crystals, our DFT code's and VASP's mean charges of an element differed by 0.01 e in the median, and by about 0.3 e at most, in perchlorates, where our DFT code's match a calculation with all the electrons."}, "notes": ["Sites are numbered by element in the order of the structure's list, and are given only where an element's atoms differ by 0.05 e or more.", "A Bader charge is not an oxidation state: in a salt it's usually smaller, and in an alloy it also counts how the atoms share the space.", "Our own script averages the atoms' charges, and gives any maximum of the density on a bond between two like atoms of a non-metal or metalloid to those atoms.", "Electrons between the atoms, as in an electride, count as an atom's unless the density has a maximum there.", "The remaining notes are on the crystal's structure and ground state.", "r²SCAN can give a metal moments that are too large, or that the real one lacks, and can choose the wrong order."], "caution": "The crystal's structure or ground state is in some doubt; see the notes after the results.", "structure": {"cell": {"a": 4.011, "c": 9.92}, "sites": [["Ca", "2g", 0, 0.5, 0.2481], ["Ni", "1a", 0, 0, 0], ["Ni", "1b", 0.5, 0.5, 0], ["Ni", "2g", 0, 0.5, 0.6335], ["Ru", "1c", 0.5, 0.5, 0.5], ["Ge", "1d", 0, 0, 0.5], ["Ge", "2g", 0, 0.5, 0.8727]], "relaxed_in": "r²SCAN", "starting_structure": "a calculated one from the Alexandria database"}, "values": {"mean_charges_e": {"Ca": 1.39, "Ni": -0.37, "Ru": -0.34, "Ge": -0.32}, "charges_of_unlike_sites_e": {"Ni1": -0.29, "Ni2": -0.28, "Ni3": -0.45, "Ge1": -0.18, "Ge2": -0.39}, "mean_basin_volumes_Å3": {"Ca": 12.7, "Ni": 14.9, "Ru": 19.0, "Ge": 18.5}}, "ground_state": {"method": "r²SCAN", "program": "our DFT code", "energy_above_hull_meV_per_atom": 74, "magnetic_order": "antiferromagnetic"}, "notes_on_the_results": {"notes": ["The remaining notes are on the crystal's structure and ground state.", "The ground state leaves out spin–orbit coupling, which is strong on Ru, and can change or remove the moments, and with them the order and any gap."]}, "run_times": {"this_property": ["Our DFT code, r²SCAN single point with Bader charges (20 atoms, 288 k-points, spin-polarised): 80 s on 16 vCPUs (AMD EPYC)."]}}